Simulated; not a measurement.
{"formula": "In4GaSn", "space_group": "C2/m", "property": "orbital make-up of the electronic states", "method": {"name": "r²SCAN, with Löwdin's projections of the states", "program": "our DFT code", "known_error": "In our tests on 61 crystals, our DFT code and VASP agreed within 0.05 eV on a centre and 1 point on a share nine times in ten, but another choice of orbitals often changes a share by 10 to 60% of itself, and typically moves a centre by 0.1 eV, or by 0.3 for an early metal's d and 0.7 for a metal's p."}, "notes": ["Our DFT code projects the states on free atoms' orbitals, made orthogonal by Löwdin's method, and our own script averages over energy, so counts and shares are approximate.", "A shell's centre is the mean energy of the middle 80% of its filled states, over all its element's atoms, and its marks are the means around their 10% and 90% points. Its count includes its share of the bonds, so a formally empty shell has one too.", "Energies are from the Fermi level, and states are counted down to −17 eV. A shell may have gaps between its marks, so its centre is a mean and needn't be a level. Weight in a distant band can pull a mark far out, and the centre too.", "Densities of states are of both spins, and are converged to about 5%, except beside narrow peaks and in dips. Those at the Fermi level are averaged over about 0.1 eV, so beside a steep edge they take in its tail.", "The rest of the states lies in shells that aren't named, such as most elements' outer s, or in no orbital, as between the atoms.", "These states are calculated without spin–orbit coupling, which would split In 5p and Sn 5p.", "The remaining notes are on the crystal's structure and ground state.", "r²SCAN puts grey tin, the reference for Sn, about 0.1 eV per atom too far below white tin, the metal (against the real difference in Mehl et al., arXiv:2010.07168). So a metal's formation energy can be about 0.1 eV too high for each Sn atom, as our fit to measured intermetallics also finds, with a wide scatter. That changes its energy above the hull only where elemental Sn is a competing phase."], "caution": "The crystal's structure or ground state is in some doubt; see the notes after the results.", "values": {"filled_shells": {"In 5s": {"electrons_per_atom": 1.3, "centre_eV": -4.78, "lower_mark_eV": -8.6, "upper_mark_eV": -1.2}, "In 5p": {"electrons_per_atom": 1.7, "centre_eV": -3.49, "lower_mark_eV": -8.4, "upper_mark_eV": -0.5}, "Ga 4s": {"electrons_per_atom": 1.2, "centre_eV": -6.04, "lower_mark_eV": -9.6, "upper_mark_eV": -1.6}, "Ga 4p": {"electrons_per_atom": 2.0, "centre_eV": -3.69, "lower_mark_eV": -7.9, "upper_mark_eV": -0.7}, "Sn 5s": {"electrons_per_atom": 1.5, "centre_eV": -6.8, "lower_mark_eV": -9.4, "upper_mark_eV": -2.2}, "Sn 5p": {"electrons_per_atom": 2.4, "centre_eV": -2.9, "lower_mark_eV": -6.8, "upper_mark_eV": -0.5}}, "states_at_the_fermi_level_per_eV_per_atom": 0.42, "mean_states_per_eV_per_atom_in_ranges_from_the_fermi_level": {"−1.5 to 0 eV": 0.45, "−0.3 to 0 eV": 0.43, "0 to 0.3 eV": 0.42, "0 to 1.5 eV": 0.44}, "shares_at_the_fermi_level_percent": {"In 5p": 49, "In 5s": 17, "Sn 5p": 16, "Ga 4p": 11, "Sn 5s": 3, "Ga 4s": 3, "the rest": 2}, "states_at_the_fermi_level_per_eV_per_atom_of_its_element": {"In 5s": 0.11, "In 5p": 0.31, "Ga 4s": 0.074, "Ga 4p": 0.27, "Sn 5s": 0.08, "Sn 5p": 0.4}}, "structure": {"cell": {"a": 14.818, "b": 9.577, "c": 4.568, "beta": 101.21}, "sites": [["In", "4g", 0, 0.2256, 0], ["In", "4i", 0.2791, 0, 0.8324], ["In", "8j", 0.1554, 0.2718, 0.6408], ["Ga", "4i", 0.4581, 0, 0.7167], ["Sn", "4i", 0.1402, 0, 0.221]], "relaxed_in": "r²SCAN", "starting_structure": "a calculated one from the Alexandria database"}, "ground_state": {"method": "r²SCAN", "program": "our DFT code", "energy_above_hull_meV_per_atom": 71, "magnetic_order": "none"}, "notes_on_the_results": {"notes": ["Within 1.5 eV of the Fermi level the density of states, per eV and atom and averaged over about 0.1 eV, is highest (0.49) at +1.25 eV. Within 1.5 eV of the Fermi level it is lowest (0.39) at +0.55 eV.", "The remaining notes are on the crystal's structure and ground state.", "The crystal's relaxation moved far from the starting structure."]}, "run_times": {"this_property": ["Our DFT code, r²SCAN single point with density of states (12 atoms, 200 k-points, 1,215-point k-mesh for the density of states): 84 s on 16 vCPUs (Intel Xeon)."]}}